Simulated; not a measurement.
{"series": "Capture at the (+1/0) level of Y on a cation's site, in several hosts", "what_changes": "the host", "about": "These values are gathered from the members' own records, and the series may have further members that aren't given here. A pair of members is compared in the methods that have both. The methods disagree on it if two put it in opposite orders, each by more than any stated margin, and it's otherwise too close to tell if one is within that margin. Signs are counted likewise. A percentage is null where the mean size is within the margin. Agreement between methods doesn't show that they're right.", "quantities": [{"quantity": "the level above the valence band, in eV", "methods_and_checks": ["DFT, in supercells of 120 to 224 sites, with the screened hybrid HSE06, r²SCAN with 1/ε∞ of exact exchange (DD-r²SCAN), the middle-range hybrid HISS and plain r²SCAN. Each has its own band edges and its own curves, along the line between the two charges' minima. A small v is a vacancy. HSE06's levels passed their lab check, missing 55 measured ones, mostly in Si, Ge and GaN, by 0.13 eV on average (10% of the gap), while HISS's and r²SCAN's failed it. HSE06's differences within a host missed by 0.14 eV, nearly their own mean size, its only three in oxides were about 0.4 eV too shallow, and no gate oxide or silicon nitride was checked."], "members": [{"member": "Y_In in bixbyite In₂O₃", "note": "It lies on site 2 of In's 2 kinds (6 O at a mean 2.19 Å in the crystal). Its own record has further notes.", "DD-r²SCAN": 0.62, "HISS": 0.56}, {"member": "Y_Sn in rutile SnO₂", "note": "Its own record has further notes.", "DD-r²SCAN": 0.96, "HISS": 0.95}, {"member": "Y_Ti in anatase TiO₂", "note": "Its own record has further notes. The search for starts, in HSE06 or r²SCAN, met a state well under its own lowest Y_Ti(+1), at this charge or another, in which the host had rearranged further or another defect had formed. That state wasn't taken as a start. The search for starts, in HSE06 or r²SCAN, met a state well under its own lowest Y_Ti(0), at this charge or another, in which the host had rearranged further or another defect had formed. That state wasn't taken as a start.", "HSE06": 0.89, "DD-r²SCAN": 1.1, "HISS": 1.49, "r²SCAN": 0.18}, {"member": "Y_Ge in rutile GeO₂", "note": "Its own record has further notes.", "DD-r²SCAN": 0.8, "HISS": 0.73}, {"member": "Y_La in hexagonal La₂O₃", "note": "Its own record has further notes."}, {"member": "Y_Ge in quartz-type GeO₂", "note": "Its own record has further notes. In Y_Ge(+1), Y has left its site. The search for starts, in HSE06 or r²SCAN, met a state well under its own lowest Y_Ge(+1), at this charge or another, in which the host had rearranged further or another defect had formed. That state wasn't taken as a start. The search for starts, in HSE06 or r²SCAN, met a state well under its own lowest Y_Ge(0), at this charge or another, in which the host had rearranged further or another defect had formed. That state wasn't taken as a start.", "HSE06": 1.14, "DD-r²SCAN": 2.51, "HISS": 1.87}, {"member": "Y_Al in wurtzite AlN", "note": "It's outside the gap in r²SCAN.", "HSE06": 0.11, "DD-r²SCAN": 0.61, "HISS": 0.49, "r²SCAN": -0.24}, {"member": "Y_Hf in Hf₀.₅Zr₀.₅O₂ in hafnia's polar orthorhombic form, with Hf and Zr in alternate (001) planes", "note": "Its own record has further notes. It's outside the gap in r²SCAN. The search for starts, in HSE06 or r²SCAN, met a state well under its own lowest Y_Hf(+1), at this charge or another, in which the host had rearranged further or another defect had formed. That state wasn't taken as a start. The search for starts, in HSE06 or r²SCAN, met a state well under its own lowest Y_Hf(0), at this charge or another, in which the host had rearranged further or another defect had formed. That state wasn't taken as a start.", "HSE06": 0.54, "DD-r²SCAN": 0.89, "HISS": 0.96, "r²SCAN": -0.05}, {"member": "Y_Zr in Hf₀.₅Zr₀.₅O₂ in hafnia's polar orthorhombic form, with Hf and Zr in alternate (001) planes", "note": "Its own record has further notes. It's outside the gap in r²SCAN. The search for starts, in HSE06 or r²SCAN, met a state well under its own lowest Y_Zr(+1), at this charge or another, in which the host had rearranged further or another defect had formed. That state wasn't taken as a start. The search for starts, in HSE06 or r²SCAN, met a state well under its own lowest Y_Zr(0), at this charge or another, in which the host had rearranged further or another defect had formed. That state wasn't taken as a start.", "HSE06": 0.44, "DD-r²SCAN": 0.83, "HISS": 0.94}, {"member": "Y_Hf in monoclinic HfO₂", "note": "Its own record has further notes. The search for starts, in HSE06 or r²SCAN, met a state well under its own lowest Y_Hf(+1), at this charge or another, in which the host had rearranged further or another defect had formed. That state wasn't taken as a start. The search for starts, in HSE06 or r²SCAN, met a state well under its own lowest Y_Hf(0), at this charge or another, in which the host had rearranged further or another defect had formed. That state wasn't taken as a start.", "DD-r²SCAN": 0.74, "HISS": 0.77}, {"member": "Y_Si in β-Si₃N₄", "note": "Its own record has further notes. In Y_Si(+1), Y has left its site. In Y_Si(0), Y has left its site. It's outside the gap in r²SCAN.", "DD-r²SCAN": 0.85, "HISS": 0.71}, {"member": "Y_Hf in polar orthorhombic HfO₂", "note": "Its own record has further notes. It's outside the gap in r²SCAN. The search for starts, in HSE06 or r²SCAN, met a state well under its own lowest Y_Hf(+1), at this charge or another, in which the host had rearranged further or another defect had formed. That state wasn't taken as a start. The search for starts, in HSE06 or r²SCAN, met a state well under its own lowest Y_Hf(0), at this charge or another, in which the host had rearranged further or another defect had formed. That state wasn't taken as a start.", "DD-r²SCAN": 0.86, "HISS": 0.92}, {"member": "Y_Zr in zircon, ZrSiO₄", "HSE06": 0.05, "DD-r²SCAN": 0.72, "HISS": 0.56}, {"member": "Y_Si in α-quartz SiO₂", "note": "Its own record has further notes. In Y_Si(+1), Y has left its site. In Y_Si(0), Y has left its site.", "DD-r²SCAN": 2.88, "HISS": 1.73}, {"member": "Y_Al in α-Al₂O₃", "note": "It's outside the gap in r²SCAN.", "HSE06": 0.42, "DD-r²SCAN": 1.43, "HISS": 0.88, "r²SCAN": -0.07}, {"member": "Y_Ca in fluorite CaF₂", "note": "0 is never the stable charge.", "HSE06": 8.88, "DD-r²SCAN": 11.31, "HISS": 9.89, "r²SCAN": 7.65}]}, {"quantity": "the mean of the two charges' relaxation energies, in eV", "methods_and_checks": ["DFT, in supercells of 120 to 224 sites, with the screened hybrid HSE06, r²SCAN with 1/ε∞ of exact exchange (DD-r²SCAN), the middle-range hybrid HISS and plain r²SCAN. Each has its own band edges and its own curves, along the line between the two charges' minima. A small v is a vacancy. These missed their lab check: 20 in HSE06, mostly in GaN, were too large by 0.17 eV on average (53% of their mean), as an offset and not a factor, though changes within a host were good to 28%."], "members": [{"member": "Y_In in bixbyite In₂O₃", "note": "It lies on site 2 of In's 2 kinds (6 O at a mean 2.19 Å in the crystal). Its own record has further notes. HSE06's, DD-r²SCAN's and HISS's rest on an extended curve.", "HSE06": 1.07, "DD-r²SCAN": 1.19}, {"member": "Y_Sn in rutile SnO₂", "note": "Its own record has further notes. HSE06's and DD-r²SCAN's rest on an extended curve.", "DD-r²SCAN": 1.34, "HISS": 1.43}, {"member": "Y_Ti in anatase TiO₂", "note": "Its own record has further notes. HSE06's, DD-r²SCAN's and r²SCAN's rest on an extended curve.", "HSE06": 1.43, "DD-r²SCAN": 1.46, "HISS": 1.68, "r²SCAN": 1.02}, {"member": "Y_Ge in rutile GeO₂", "note": "Its own record has further notes. HSE06's, DD-r²SCAN's and HISS's rest on an extended curve.", "HSE06": 1.15, "DD-r²SCAN": 1.38, "HISS": 1.53}, {"member": "Y_La in hexagonal La₂O₃", "note": "Its own record has further notes. HSE06's rests on an extended curve."}, {"member": "Y_Ge in quartz-type GeO₂", "note": "Its own record has further notes. In Y_Ge(+1), Y has left its site.", "HSE06": 1.42, "DD-r²SCAN": 1.78, "HISS": 1.77}, {"member": "Y_Al in wurtzite AlN", "note": "HSE06's and r²SCAN's rest on an extended curve.", "HSE06": 0.71, "DD-r²SCAN": 0.82, "HISS": 0.89}, {"member": "Y_Hf in Hf₀.₅Zr₀.₅O₂ in hafnia's polar orthorhombic form, with Hf and Zr in alternate (001) planes", "note": "Its own record has further notes. HSE06's, DD-r²SCAN's and r²SCAN's rest on an extended curve.", "HSE06": 1.17, "HISS": 1.35}, {"member": "Y_Zr in Hf₀.₅Zr₀.₅O₂ in hafnia's polar orthorhombic form, with Hf and Zr in alternate (001) planes", "note": "Its own record has further notes. HSE06's, DD-r²SCAN's and r²SCAN's rest on an extended curve.", "HSE06": 1.09, "HISS": 1.34}, {"member": "Y_Hf in monoclinic HfO₂", "note": "Its own record has further notes. HSE06's, DD-r²SCAN's and HISS's rest on an extended curve.", "HSE06": 1.14, "DD-r²SCAN": 1.21, "HISS": 1.33}, {"member": "Y_Si in β-Si₃N₄", "note": "Its own record has further notes. In Y_Si(+1), Y has left its site. In Y_Si(0), Y has left its site. r²SCAN's rests on an extended curve.", "HSE06": 0.79, "DD-r²SCAN": 0.91, "HISS": 0.99, "r²SCAN": 0.61}, {"member": "Y_Hf in polar orthorhombic HfO₂", "note": "Its own record has further notes. HSE06's, DD-r²SCAN's and r²SCAN's rest on an extended curve.", "HSE06": 1.19, "DD-r²SCAN": 1.25, "HISS": 1.35}, {"member": "Y_Zr in zircon, ZrSiO₄", "note": "HSE06's, DD-r²SCAN's and HISS's rest on an extended curve.", "DD-r²SCAN": 1.34, "HISS": 1.39}, {"member": "Y_Si in α-quartz SiO₂", "note": "Its own record has further notes. In Y_Si(+1), Y has left its site. In Y_Si(0), Y has left its site. r²SCAN's rests on an extended curve.", "HSE06": 1.5, "DD-r²SCAN": 1.89, "HISS": 1.83}, {"member": "Y_Al in α-Al₂O₃", "note": "HSE06's, HISS's and r²SCAN's rest on an extended curve.", "HSE06": 1.46, "DD-r²SCAN": 1.68, "HISS": 1.74, "r²SCAN": 0.48}, {"member": "Y_Ca in fluorite CaF₂", "note": "0 is never the stable charge. HSE06's, DD-r²SCAN's, HISS's and r²SCAN's rest on an extended curve.", "HSE06": 1.67, "DD-r²SCAN": 1.79, "HISS": 1.75, "r²SCAN": 1.52}]}, {"quantity": "the classical barrier to capturing an electron, in eV, where the level is in the gap and the curves give one under 2.5", "methods_and_checks": ["DFT, in supercells of 120 to 224 sites, with the screened hybrid HSE06, r²SCAN with 1/ε∞ of exact exchange (DD-r²SCAN), the middle-range hybrid HISS and plain r²SCAN. Each has its own band edges and its own curves, along the line between the two charges' minima. A small v is a vacancy. These missed their lab check: half of 16 in HSE06 were 0.12 to 2.3 eV where the measured activation energy is under 0.09, so a high one doesn't show that the real capture is slow."], "members": [{"member": "Y_In in bixbyite In₂O₃", "note": "It lies on site 2 of In's 2 kinds (6 O at a mean 2.19 Å in the crystal). Its own record has further notes."}, {"member": "Y_Sn in rutile SnO₂", "note": "Its own record has further notes. HSE06's and DD-r²SCAN's rest on an extended curve."}, {"member": "Y_Ti in anatase TiO₂", "note": "Its own record has further notes. HSE06's, DD-r²SCAN's and r²SCAN's rest on an extended curve."}, {"member": "Y_Ge in rutile GeO₂", "note": "Its own record has further notes. HSE06's, DD-r²SCAN's and HISS's rest on an extended curve."}, {"member": "Y_La in hexagonal La₂O₃", "note": "Its own record has further notes."}, {"member": "Y_Ge in quartz-type GeO₂", "note": "Its own record has further notes. In Y_Ge(+1), Y has left its site. HSE06's is over 2.5."}, {"member": "Y_Al in wurtzite AlN", "note": "HSE06's is over 2.5."}, {"member": "Y_Hf in Hf₀.₅Zr₀.₅O₂ in hafnia's polar orthorhombic form, with Hf and Zr in alternate (001) planes", "note": "Its own record has further notes. HSE06's rests on an extended curve."}, {"member": "Y_Zr in Hf₀.₅Zr₀.₅O₂ in hafnia's polar orthorhombic form, with Hf and Zr in alternate (001) planes", "note": "Its own record has further notes. HSE06's is over 2.5."}, {"member": "Y_Hf in monoclinic HfO₂", "note": "Its own record has further notes. HSE06's is over 2.5."}, {"member": "Y_Si in β-Si₃N₄", "note": "Its own record has further notes. In Y_Si(+1), Y has left its site. In Y_Si(0), Y has left its site. HSE06's is over 2.5."}, {"member": "Y_Hf in polar orthorhombic HfO₂", "note": "Its own record has further notes. HSE06's is over 2.5."}, {"member": "Y_Zr in zircon, ZrSiO₄", "note": "HSE06's is over 2.5."}, {"member": "Y_Si in α-quartz SiO₂", "note": "Its own record has further notes. In Y_Si(+1), Y has left its site. In Y_Si(0), Y has left its site. HSE06's is over 2.5."}, {"member": "Y_Al in α-Al₂O₃", "note": "HSE06's is over 2.5."}, {"member": "Y_Ca in fluorite CaF₂", "note": "0 is never the stable charge. HSE06's, DD-r²SCAN's, HISS's and r²SCAN's rest on an extended curve.", "DD-r²SCAN": 0.01}]}, {"quantity": "the classical barrier to capturing a hole, in eV, where the level is in the gap and the curves give one under 2.5", "methods_and_checks": ["DFT, in supercells of 120 to 224 sites, with the screened hybrid HSE06, r²SCAN with 1/ε∞ of exact exchange (DD-r²SCAN), the middle-range hybrid HISS and plain r²SCAN. Each has its own band edges and its own curves, along the line between the two charges' minima. A small v is a vacancy. These missed their lab check: half of 16 in HSE06 were 0.12 to 2.3 eV where the measured activation energy is under 0.09, so a high one doesn't show that the real capture is slow."], "members": [{"member": "Y_In in bixbyite In₂O₃", "note": "It lies on site 2 of In's 2 kinds (6 O at a mean 2.19 Å in the crystal). Its own record has further notes. HSE06's, DD-r²SCAN's and HISS's rest on an extended curve.", "DD-r²SCAN": 0.05, "HISS": 0.08}, {"member": "Y_Sn in rutile SnO₂", "note": "Its own record has further notes. HSE06's and DD-r²SCAN's rest on an extended curve.", "DD-r²SCAN": 0.02, "HISS": 0.04}, {"member": "Y_Ti in anatase TiO₂", "note": "Its own record has further notes. HSE06's, DD-r²SCAN's and r²SCAN's rest on an extended curve.", "HSE06": 0.04, "DD-r²SCAN": 0.02, "HISS": 0.01}, {"member": "Y_Ge in rutile GeO₂", "note": "Its own record has further notes. HSE06's and DD-r²SCAN's rest on an extended curve.", "DD-r²SCAN": 0.05}, {"member": "Y_La in hexagonal La₂O₃", "note": "Its own record has further notes. HSE06's rests on an extended curve.", "HSE06": 0.09}, {"member": "Y_Ge in quartz-type GeO₂", "note": "Its own record has further notes. In Y_Ge(+1), Y has left its site. HSE06's, DD-r²SCAN's and HISS's rest on an extended curve.", "HSE06": 0.05, "HISS": 0.04}, {"member": "Y_Al in wurtzite AlN", "DD-r²SCAN": 0.01, "HISS": 0.04}, {"member": "Y_Hf in Hf₀.₅Zr₀.₅O₂ in hafnia's polar orthorhombic form, with Hf and Zr in alternate (001) planes", "note": "Its own record has further notes. HSE06's, DD-r²SCAN's and HISS's rest on an extended curve.", "HSE06": 0.07, "DD-r²SCAN": 0.01, "HISS": 0.03}, {"member": "Y_Zr in Hf₀.₅Zr₀.₅O₂ in hafnia's polar orthorhombic form, with Hf and Zr in alternate (001) planes", "note": "Its own record has further notes. DD-r²SCAN's rests on an extended curve.", "HSE06": 0.09, "DD-r²SCAN": 0.02, "HISS": 0.03}, {"member": "Y_Hf in monoclinic HfO₂", "note": "Its own record has further notes. HSE06's, DD-r²SCAN's and HISS's rest on an extended curve.", "DD-r²SCAN": 0.05, "HISS": 0.07}, {"member": "Y_Si in β-Si₃N₄", "note": "Its own record has further notes. In Y_Si(+1), Y has left its site. In Y_Si(0), Y has left its site. DD-r²SCAN's rests on an extended curve.", "HSE06": 0.05, "DD-r²SCAN": 0.0, "HISS": 0.01}, {"member": "Y_Hf in polar orthorhombic HfO₂", "note": "Its own record has further notes. HSE06's and DD-r²SCAN's rest on an extended curve.", "HSE06": 0.09, "DD-r²SCAN": 0.02, "HISS": 0.03}, {"member": "Y_Zr in zircon, ZrSiO₄", "note": "HSE06's and DD-r²SCAN's rest on an extended curve.", "DD-r²SCAN": 0.06}, {"member": "Y_Si in α-quartz SiO₂", "note": "Its own record has further notes. In Y_Si(+1), Y has left its site. In Y_Si(0), Y has left its site. HSE06's, DD-r²SCAN's and r²SCAN's rest on an extended curve.", "HSE06": 0.02, "HISS": 0.0}, {"member": "Y_Al in α-Al₂O₃", "note": "HSE06's, DD-r²SCAN's and HISS's rest on an extended curve.", "DD-r²SCAN": 0.01}, {"member": "Y_Ca in fluorite CaF₂", "note": "0 is never the stable charge. HSE06's is over 2.5."}]}]}